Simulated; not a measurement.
{"formula": "C9H6N2OS2", "space_group": "P-1", "property": "electric field gradients and quadrupole couplings", "method": {"name": "r²SCAN+rVV10", "program": "dft", "known_error": "In our tests on 74 crystals, 83 quadrupole couplings of various elements lay typically 10% from the measured ones, and within 25% four times in five, though small ones can be far off."}, "notes": ["The gradients are for atoms at rest. Vzz is the tensor's principal value of largest size. A coupling is the size of eQVzz/h, for the isotope's tabulated quadrupole moment Q (Stone, IAEA, INDC(NDS)-0833, 2021). A site's number counts its element's sites in the structure's order.", "Our tests had no ²H, and no ¹⁴N in a molecule. Where water or a CH₃, NH₃ or NH₄ group turns, a measured coupling is an average, and can be far smaller."], "caution": "Some of these results are doubtful; see the notes after them.", "values": {"sites": {"C1": {"Vzz_1e21_V_per_m2": 2.47, "asymmetry": 0.63}, "C2": {"Vzz_1e21_V_per_m2": 3.57, "asymmetry": 0.12}, "C3": {"Vzz_1e21_V_per_m2": -2.11, "asymmetry": 0.43}, "C4": {"Vzz_1e21_V_per_m2": 3.26, "asymmetry": 0.12}, "C5": {"Vzz_1e21_V_per_m2": 3.72, "asymmetry": 0.23}, "C6": {"Vzz_1e21_V_per_m2": 3.09, "asymmetry": 0.77}, "C7": {"Vzz_1e21_V_per_m2": 3.1, "asymmetry": 0.1}, "C8": {"Vzz_1e21_V_per_m2": 2.58, "asymmetry": 0.64}, "C9": {"Vzz_1e21_V_per_m2": 3.24, "asymmetry": 0.57}, "H1": {"Vzz_1e21_V_per_m2": 2.85, "asymmetry": 0.17, "isotope": "2H", "quadrupole_coupling_size_MHz": 0.197, "highest_NQR_line_MHz": 0.156}, "H2": {"Vzz_1e21_V_per_m2": 2.87, "asymmetry": 0.05, "isotope": "2H", "quadrupole_coupling_size_MHz": 0.198, "highest_NQR_line_MHz": 0.151}, "H3": {"Vzz_1e21_V_per_m2": 2.83, "asymmetry": 0.07, "isotope": "2H", "quadrupole_coupling_size_MHz": 0.196, "highest_NQR_line_MHz": 0.15}, "H4": {"Vzz_1e21_V_per_m2": 2.83, "asymmetry": 0.06, "isotope": "2H", "quadrupole_coupling_size_MHz": 0.195, "highest_NQR_line_MHz": 0.15}, "H5": {"Vzz_1e21_V_per_m2": 2.68, "asymmetry": 0.06, "isotope": "2H", "quadrupole_coupling_size_MHz": 0.185, "highest_NQR_line_MHz": 0.141}, "H6": {"Vzz_1e21_V_per_m2": 2.75, "asymmetry": 0.08, "isotope": "2H", "quadrupole_coupling_size_MHz": 0.19, "highest_NQR_line_MHz": 0.146}, "O": {"Vzz_1e21_V_per_m2": -14.7, "asymmetry": 0.14, "isotope": "17O", "quadrupole_coupling_size_MHz": 9.11, "highest_NQR_line_MHz": 2.72}, "N1": {"Vzz_1e21_V_per_m2": -5.34, "asymmetry": 0.36, "Vzz_axis": "at 88° to the line to its nearest atom, an H", "isotope": "14N", "quadrupole_coupling_size_MHz": 2.64, "highest_NQR_line_MHz": 2.22}, "N2": {"Vzz_1e21_V_per_m2": -9.14, "asymmetry": 0.28, "Vzz_axis": "at 58° to its shortest bond (to C)", "isotope": "14N", "quadrupole_coupling_size_MHz": 4.52, "highest_NQR_line_MHz": 3.71}, "S1": {"Vzz_1e21_V_per_m2": 18.7, "asymmetry": 0.88, "isotope": "33S", "quadrupole_coupling_size_MHz": 31.3, "highest_NQR_line_MHz": 17.6}, "S2": {"Vzz_1e21_V_per_m2": -18.4, "asymmetry": 0.9, "isotope": "33S", "quadrupole_coupling_size_MHz": 30.8, "highest_NQR_line_MHz": 17.3}}}, "structure": {"cell": {"a": 3.769, "b": 10.9, "c": 11.142, "alpha": 77.62, "beta": 88.92, "gamma": 83.59}, "sites": [["C", "2i", 0.0069, 0.3952, 0.2771], ["C", "2i", 0.0204, 0.1816, 0.3908], ["C", "2i", 0.0193, 0.6126, 0.1547], ["C", "2i", 0.1058, 0.266, 0.2853], ["C", "2i", 0.1004, 0.4865, 0.1707], ["C", "2i", 0.1422, 0.7006, 0.0467], ["C", "2i", 0.1592, 0.7718, 0.5156], ["C", "2i", 0.1721, 0.1588, 0.8468], ["C", "2i", 0.2493, 0.6416, 0.5319], ["H", "2i", 0.0839, 0.8963, 0.9834], ["H", "2i", 0.0951, 0.081, 0.3994], ["H", "2i", 0.2303, 0.8339, 0.4309], ["H", "2i", 0.2506, 0.2349, 0.2103], ["H", "2i", 0.2566, 0.4526, 0.0992], ["H", "2i", 0.3902, 0.6021, 0.4606], ["O", "2i", 0.3327, 0.6749, 0.964], ["N", "2i", 0.014, 0.8236, 0.0521], ["N", "2i", 0.1707, 0.5596, 0.6326], ["S", "2i", 0.219, 0.3037, 0.747], ["S", "2i", 0.3327, 0.0215, 0.8165]], "relaxed_in": "r²SCAN+rVV10", "starting_structure": "a measured one from the Crystallography Open Database"}, "ground_state": {"method": "r²SCAN+rVV10", "program": "dft", "energy_above_hull_meV_per_atom": 231, "magnetic_order": "none"}, "notes_on_the_results": {"notes": ["By Löwdin's projections, N1's p orbital along the axis of Vzz holds 1.52 electrons, and the two across it 1.25 each on average; N2's p orbital along the axis of Vzz holds 1.60 electrons, and the two across it 1.15 each on average. These counts move charge from anions to cations, so they compare only between sites with like neighbours, and to about 0.03 electron. In our tests such counts followed large changes of a gradient, but not always those of about 10%.", "Where the asymmetry is near 1, Vzz's sign and axis say little.", "The remaining notes are on the crystal's structure and ground state.", "Its volume ends 6% smaller than in the measured structure from which it began. The calculation leaves out thermal and zero-point expansion.", "In our tests on crystals of molecules, so narrow a gap in r²SCAN+rVV10 was typically 25 to 40% narrower than HSE06's, which may itself be too narrow."]}, "run_times": {"this_property": ["r²SCAN+rVV10 single point with electric field gradients (40 atoms, 96 k-points): 18 s on 16 vCPUs (AMD EPYC).", "r²SCAN+rVV10 single point (40 atoms, 96 k-points): 31 s on 16 vCPUs (AMD EPYC).", "Together these used 13 vCPU-minutes."]}}